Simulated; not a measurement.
{"formula": "U2SiO8·2H2O", "space_group": "Fddd", "property": "dielectric response", "method": {"name": "r²SCAN perturbation theory, at 0 K", "program": "dft", "known_error": "In our tests against measurements, in r²SCAN, electronic permittivities under 5, in transition metals' compounds, were typically 10% off (4 crystals), and static ones under 20 were 4% off (85, mostly measured at room temperature), but no tested crystal was molecular or hydrogen-bonded or had Pa or a heavier actinide."}, "notes": ["Harmonic stretches of bonds to H lie several per cent above the real ones.", "Any group that turns in the real crystal, and would add to the static permittivity, is held here in one orientation.", "The indices and the reflectance, at normal incidence, hold well below the gap and above the vibrations, and the polarisability is by Clausius and Mossotti's relation. A single permittivity is a mean over directions, and the single index and the reflectance follow from the mean electronic permittivity. The principal indices are listed lowest first, and the birefringence is their spread.", "Tensors have x along a and y in the plane of a and b, and a Born tensor is that of the atom at its site's listed position, with a row for each direction of the field. An element's sites are numbered in the structure's order.", "The listed frequencies are harmonic, at Γ and transverse, with each degenerate set given once. Stability away from Γ wasn't calculated.", "The values leave out spin–orbit coupling.", "The remaining notes are on the crystal's structure and ground state.", "Where empty 5f levels set the gap, that in r²SCAN can be far narrower than a hybrid functional's, and we haven't tested it against measurement.", "With spin–orbit coupling a gap in r²SCAN is usually too narrow, so it needn't be nearer the real one than the gap without."], "structure": {"origin_choice": 2, "cell": {"a": 8.092, "b": 11.398, "c": 18.774}, "sites": [["U", "16g", 0.125, 0.125, 0.2938], ["H", "32h", 0.0365, 0.0935, 0.4505], ["Si", "8a", 0.125, 0.125, 0.125], ["O", "16g", 0.125, 0.125, 0.4212], ["O", "32h", 0.023, 0.0443, 0.0682], ["O", "32h", 0.0629, 0.2915, 0.5447]], "relaxed_in": "r²SCAN", "starting_structure": "a measured one from the Crystallography Open Database"}, "values": {"static_permittivity": 11.2, "electronic_permittivity": 3.11, "ionic_permittivity": 8.11, "refractive_index": 1.76, "principal_refractive_indices": [1.727, 1.78, 1.785], "birefringence": 0.058, "reflectance_below_the_gap": 0.076, "electronic_polarisability_Å3_per_formula_unit": 21.4, "static_permittivity_tensor": [[16.5, 0, 0], [0, 10.9, 0], [0, 0, 6.29]], "electronic_permittivity_tensor": [[3.17, 0, 0], [0, 3.19, 0], [0, 0, 2.98]], "born_charges_e": [{"site": "U", "mean": 5.19, "tensor": [[5.67, -0.73, 0], [-1.09, 5.49, 0], [0, 0, 4.39]]}, {"site": "H", "mean": 0.63, "tensor": [[1.07, 0.11, -0.17], [-0.08, 0.46, -0.06], [-0.33, -0.16, 0.35]]}, {"site": "Si", "mean": 3.72, "tensor": [[2.71, 0, 0], [0, 3.62, 0], [0, 0, 4.84]]}, {"site": "O1", "mean": -1.18, "tensor": [[-1.28, -0.01, 0], [0.19, -0.75, 0], [0, 0, -1.51]]}, {"site": "O2", "mean": -2.23, "tensor": [[-1.65, -1.38, -0.16], [-1.37, -2.67, -0.2], [-0.26, -0.34, -2.38]]}, {"site": "O3", "mean": -1.33, "tensor": [[-2.3, 0.7, -0.04], [0.58, -1.07, -0.04], [-0.3, 0.02, -0.63]]}], "infrared_active_frequencies_cm-1": [57, 62, 108, 111, 113, 137, 146, 165, 189, 198, 236, 237, 247, 249, 271, 272, 287, 290, 368, 395, 402, 466, 483, 562, 564, 566, 594, 800, 813, 850, 882, 905, 943, 1552, 3577, 3645, 3646], "permittivity_that_each_adds": [0.0, 0.0, 0.09, 0.46, 2.02, 0.33, 0.12, 0.07, 0.17, 0.4, 0.12, 0.15, 0.85, 0.79, 0.19, 0.12, 0.42, 0.0, 0.02, 0.57, 0.43, 0.07, 0.01, 0.0, 0.04, 0.01, 0.09, 0.01, 0.1, 0.18, 0.12, 0.02, 0.11, 0.0, 0.01, 0.0, 0.02], "other_optical_frequencies_cm-1": [45, 60, 89, 100, 102, 104, 107, 112, 130, 131, 146, 159, 166, 168, 171, 201, 213, 224, 242, 243, 249, 252, 266, 275, 279, 295, 302, 304, 321, 357, 371, 380, 435, 443, 446, 488, 501, 503, 544, 553, 572, 580, 586, 593, 796, 819, 828, 839, 875, 877, 898, 900, 901, 1024, 1528, 1530, 1560, 3568, 3568, 3584, 3654, 3654], "highest_polar_longitudinal_frequency_cm-1": 3680}, "ground_state": {"method": "r²SCAN", "program": "dft", "energy_above_hull_meV_per_atom": 4, "magnetic_order": "none"}, "notes_on_the_results": {"notes": ["Of the 8.11 that the ions add to the mean permittivity, 2.02 comes from the vibration at 113 cm⁻¹ (kinetic energy 87% O and 10% H), 0.85 from that at 247 cm⁻¹ (88% O) and 0.79 from that at 249 cm⁻¹ (68% O, 16% Si and 14% U). The lowest vibration that adds 0.1 or more is at 111 cm⁻¹ (76% O and 16% U), and adds 0.46. The polar vibrations' mean frequency, weighted by what each adds and taken over inverse squares, is 168 cm⁻¹.", "The lowest optical vibration's kinetic energy is 63% U and 32% O, and the highest one's 92% H.", "The structure's symmetry forbids piezoelectricity."]}, "run_times": {"this_property": ["r²SCAN DFPT Γ-point phonons, permittivity and Born charges with their ground state (34 atoms, 45 k-points, 96-point k-mesh for the field's response in a reduced basis): 51 min on 16 vCPUs (Intel Xeon)."]}}